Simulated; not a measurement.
{"formula": "Ba2SrSeO6", "space_group": "Fm-3m", "property": "point defect", "of": {"defect": "Sr on Ba's site"}, "method": {"name": "HSE06 supercell at one k-point, with the atoms held where r²SCAN left them after a search in PBEsol, and corrected for its size", "program": "VASP 6.6.1, with our DFT code for the band gap and the permittivities, and pydefect 0.10.1 for the correction"}, "notes": ["An electron that might trap itself beside it wasn't sought.", "The remaining notes are on the crystal's structure and ground state.", "The gap in r²SCAN is typically 20 to 30% too narrow, by our tests."], "caution": "Some of these results are doubtful; see the notes after them.", "values": {"stable_charges": null, "transition_levels": null}, "structure": {"cell": {"a": 8.379}, "sites": [["Ba", "8c", 0.25, 0.25, 0.25], ["Sr", "4a", 0, 0, 0], ["Se", "4b", 0.5, 0.5, 0.5], ["O", "24e", 0.2838, 0, 0]], "relaxed_in": "r²SCAN", "starting_structure": "a calculated one from the Materials Project"}, "ground_state": {"method": "r²SCAN", "program": "our DFT code", "energy_above_hull_meV_per_atom": 0, "magnetic_order": "none"}, "notes_on_the_results": {"notes": ["Charges from +2 to −2 were calculated, in a supercell of 60 atoms whose images lie 10.3 Å apart. There, at one mean-value k-point, away from Γ, VASP relaxed 18 defect structures with PBEsol, and then, with r²SCAN, the best at each charge that the defect held. A relaxation stops, often at its first step in the second functional, once it is predicted to gain under 4 meV more in the first or 8 meV in the second, and that gain is counted. One that runs out of steps may have up to 50 meV left. The size correction (after Kumagai and Oba) uses a static permittivity of 16.8.", "VASP then ran HSE06 on five of the defect's structures and on the perfect cell, with the atoms held. Those are the states that were stable in r²SCAN or might become so, and the hybrid hasn't tested any other charge. The valence-band top is the perfect cell's highest level, moved by r²SCAN's step from its k-point to the true top, and the gap of 4.6 eV is HSE06's by our DFT code.", "Its levels in HSE06 aren't settled, since the study in r²SCAN, with self-interaction taken out, traps a hole on it, and the hybrid binds it less than that study does, and by under 0.6 eV if at all, on a structure from that study.", "Counting from the valence-band top, the study from r²SCAN's energies, in the same gap, has (+1/0) at 0.59 eV; (0/−2) at 3.89 eV. That study's energy at a charge of +1 isn't plain r²SCAN's, whose self-interaction tends to spread a carrier. The trapped hole's energy is taken from its orbital, as calculated in the same structure without that carrier. Not all of that study's levels are settled.", "These further numbers aren't settled. By HSE06's own states, at +2, +1, 0, −1 and −2, the metastable (+1/0) lies 0.24 eV above the valence-band top, (+2/0) lies 0.25 eV above the valence-band top and (0/−2) lies 0.62 eV below the conduction-band bottom."], "on_the_method": {"known_error": "This sort of defect wasn't checked systematically, but donors' levels deeper than 0.1 eV were 0.3 eV from measured ones on average, and anion vacancies' 0.5 eV."}}, "run_times": {"this_property": ["Our DFT code, r²SCAN single point (10 atoms, 4×4×4 k-mesh): 4 s on 4 vCPUs (AMD EPYC 9R45).", "Our DFT code, HSE06 single point with band energies (10 atoms, 4×4×4 k-mesh, bands at 1 k-point): 20 s on 16 vCPUs (Intel Xeon).", "Our DFT code, r²SCAN single point with band energies (10 atoms, 5×5×5 k-mesh, bands at 4 k-points): 9 s on 4 vCPUs (Intel Xeon).", "Our DFT code, r²SCAN DFPT Γ-point phonons, permittivity and Born charges with their ground state (10 atoms, 4×4×4 k-mesh, further k-points of its own for the field's response): 54 s on 4 vCPUs (Intel Xeon Platinum 8488C).", "pydefect, finite-size charge corrections, 27 runs: 1 to 3 s each on 4 vCPUs (AMD EPYC), summing to 49 s.", "Its runs, timed or not, include those on the perfect crystal, and the semilocal search for the defect's structures."]}}